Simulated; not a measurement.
{"formula": "SrNiIn3", "space_group": "I4mm", "property": "orbital make-up of the electronic states", "method": {"name": "r²SCAN, with Löwdin's projections of the states", "program": "our DFT code", "known_error": "In our tests on 61 crystals, our DFT code and VASP agreed within 0.05 eV on a centre and 1 point on a share nine times in ten, but another choice of orbitals often changes a share by 10 to 60% of itself, and typically moves a centre by 0.1 eV, or by 0.3 for an early metal's d and 0.7 for a metal's p."}, "notes": ["Our DFT code projects the states on free atoms' orbitals, made orthogonal by Löwdin's method, and our own script averages over energy, so counts and shares are approximate.", "A shell's centre is the mean energy of the middle 80% of its filled states, over all its element's atoms, and its marks are the means around their 10% and 90% points. Its count includes its share of the bonds, so a formally empty shell has one too.", "Energies are from the Fermi level, and states are counted down to −12 eV, or −17 for In 5s and In 5p. A shell may have gaps between its marks, so its centre is a mean and needn't be a level. Weight in a distant band can pull a mark far out, and the centre too.", "Densities of states are of both spins, and are converged to about 5%, except beside narrow peaks and in dips. Those at the Fermi level are averaged over about 0.1 eV, so beside a steep edge they take in its tail.", "The rest of the states lies in shells that aren't named, such as most elements' outer s, or in no orbital, as between the atoms. Most metals' empty p shells aren't projected on, so their neighbours' counts and shares take in part of that weight.", "The empty d shell of Sr is projected on for the shares, and not for the counts.", "The d shell of Sr is wide enough to take in part of the neighbours' states, so its weight at the Fermi level can be too high.", "These states are calculated without spin–orbit coupling, which would split In 5p."], "structure": {"cell": {"a": 4.644, "c": 11.3}, "sites": [["Sr", "2a", 0, 0, 0], ["Ni", "2a", 0, 0, 0.3651], ["In", "2a", 0, 0, 0.5873], ["In", "4b", 0, 0.5, 0.2645]], "relaxed_in": "r²SCAN", "starting_structure": "a calculated one from the Alexandria database"}, "values": {"filled_shells": {"Ni 3d": {"electrons_per_atom": 9.0, "centre_eV": -1.47, "lower_mark_eV": -2.2, "upper_mark_eV": -0.7}, "In 5s": {"electrons_per_atom": 1.3, "centre_eV": -5.37, "lower_mark_eV": -8.2, "upper_mark_eV": -2.0}, "In 5p": {"electrons_per_atom": 2.3, "centre_eV": -2.54, "lower_mark_eV": -6.6, "upper_mark_eV": -0.4}}, "states_at_the_fermi_level_per_eV_per_atom": 0.51, "mean_states_per_eV_per_atom_in_ranges_from_the_fermi_level": {"−1.5 to 0 eV": 1.02, "−0.3 to 0 eV": 0.56, "0 to 0.3 eV": 0.47, "0 to 1.5 eV": 0.36}, "shares_at_the_fermi_level_percent": {"In 5p": 46, "Ni 3d": 24, "Sr 4d": 19, "In 5s": 6, "the rest": 5}, "states_at_the_fermi_level_per_eV_per_atom_of_its_element": {"Sr 4d": 0.49, "Ni 3d": 0.61, "In 5s": 0.051, "In 5p": 0.4}}, "ground_state": {"method": "r²SCAN", "program": "our DFT code", "energy_above_hull_meV_per_atom": 75, "magnetic_order": "none"}, "notes_on_the_results": {"notes": ["Within 1.5 eV of the Fermi level the density of states, per eV and atom and averaged over about 0.1 eV, is highest (2.23) at −1.30 eV. It stays above half of that from −2.03 to −1.02 eV, which reaches beyond those 1.5 eV. Within 1.5 eV of the Fermi level it is lowest (0.25) at +1.35 eV."]}, "run_times": {"this_property": ["Our DFT code, r²SCAN single point with density of states, 2 runs (5 atoms, 8×8×8 k-mesh, 15×15×15 k-mesh for the density of states): 48 to 97 s each on 4 vCPUs.", "Of these, the runs added for the analysis of the shells (methods run: r²SCAN) used 3.2 vCPU-minutes.", "Of these, the runs added for the analysis of the Fermi level (methods run: r²SCAN) used 6.5 vCPU-minutes.", "A calculation may also rest on runs that weren't added for it."]}}